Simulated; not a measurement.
{"formula": "Cs2HfTe3", "space_group": "Cmcm", "property": "refractive index and optical absorption", "method": {"name": "r²SCAN+rVV10 by independent particles, moved to HSE06's gap, without excitons, local fields, phonons or spin–orbit coupling", "program": "dft", "known_error": "In our tests on 54 crystals with direct gaps over 1.2 eV, it missed the refractive index measured below the gap by 3% on average, while Abbe numbers were about a quarter too high, and absorption near the edge was often only half the measured."}, "notes": ["If p, d or f levels of Te form a band edge, spin–orbit coupling mixes them, which can shrink the spread between polarisations.", "The onsets share the error of HSE06's gap. In our tests on 150 semiconductors to which it gave 1 to 4 eV, HSE06 missed the measured gap by 0.3 eV on average, and was up to about 1 eV too narrow in ionic ones.", "Coordinates of k are in the reciprocal axes of the conventional cell.", "The remaining notes are on the crystal's structure and ground state.", "The gap in r²SCAN+rVV10 is typically 20 to 30% too narrow, by our tests."], "caution": "Some of these results are doubtful; see the notes after them.", "values": {"refractive_index_at_long_wavelengths": 2.42, "electronic_permittivity": 5.87, "refractive_index_at_589_nm": 2.41, "refractive_index_at_589_nm_by_polarisation": {"along a": 2.54, "along b": 2.56, "along c": 2.23}, "birefringence_at_long_wavelengths": 0.399, "birefringence_at_589_nm": 0.334, "abbe_number": null, "onset_of_direct_absorption_at_1_per_μm_eV": 1.59, "onset_above_band_gap_eV": 0.0, "onset_of_direct_absorption_at_10_per_μm_eV": 1.67, "direct_absorption_at_589_nm_per_μm": 5.6, "efficiency_of_an_ideal_solar_cell_0.5_μm_thick_by_direct_absorption_percent": 30.3}, "structure": {"cell": {"a": 13.547, "b": 10.18, "c": 7.619}, "sites": [["Cs", "8g", 0.1505, 0.1697, 0.25], ["Hf", "4c", 0, 0.5806, 0.25], ["Te", "4c", 0, 0.8441, 0.25], ["Te", "8e", 0.3563, 0, 0]], "relaxed_in": "r²SCAN+rVV10", "starting_structure": "a calculated one, made by putting other elements into a structure from the Materials Project or the Crystallography Open Database and relaxing it with the learned potential PET-OMat"}, "ground_state": {"method": "r²SCAN+rVV10", "program": "dft", "energy_above_hull_meV_per_atom": 0, "magnetic_order": "none"}, "notes_on_the_results": {"notes": ["Every transition is moved up by 0.39 eV, which makes the least direct gap 1.59 eV, as in HSE06. That is also its band gap.", "The transition across r²SCAN+rVV10's least direct gap, at the zone-boundary point k = (1, 0, 0), is allowed: its Kane energy 2|p|²/m is 1.64 eV, as a mean over polarisations (0.00 along a, 0.00 along b and 4.9 along c).", "Some polarisation reaches 1 per μm at 1.59 eV, and at 2.67 eV all of them do, a spread of 1.08 eV. By axis, it is first reached at 2.14 eV along a, 2.67 eV along b and 1.59 eV along c.", "Up to 9 eV, the mean ε₂, smoothed by 0.1 eV, has peaks of 4.0 at 1.7 eV, 6.9 at 3.6 eV, 5.8 at 5.5 eV and 5.9 at 6.6 eV.", "Light of 589 nm lies above the direct gap, so the index there is the real part of a complex one, which we haven't tested and which can change fast with the wavelength. The mean index rises by 0.5286 from 656 to 486 nm, for an Abbe number of 2.7, which doesn't count, since the crystal absorbs at or near those wavelengths.", "Sunlight (AM1.5G) offers 25.8 mA/cm² above the band gap of 1.59 eV, of which a film 500 nm thick on a mirror, with no reflection at its front, absorbs 25.5. With only the radiative loss of a perfect absorber with that gap, a film's efficiency would be 30.3%.", "Spin–orbit coupling, which is left out, narrows the least direct gap by 0.08 eV, and may move the onsets by as much."]}, "run_times": {"this_property": ["HSE06 single point with band energies (12 atoms, 36 k-points, bands at 1 k-point): 22 s on 32 vCPUs (AMD EPYC).", "r²SCAN+rVV10 single point with independent-particle optics (12 atoms, 36 k-points, 189 bands, k·p interpolation between the k-points): 2.5 min on 4 vCPUs (Intel Xeon).", "r²SCAN+rVV10 single point with independent-particle optics (12 atoms, 36 k-points, 1 k-point for the optics, 33 empty bands): 49 s on 4 vCPUs (Intel Xeon).", "Together these used 25 vCPU-minutes."]}}